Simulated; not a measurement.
{"formula": "WO2", "space_group": "P2_1/c", "property": "magnetic order and moments", "units": {"net spin moment": "μB per formula unit", "spin moment of W": "μB"}, "notes": ["An atom's calculated moment is the spin within a sphere whose radius is about 0.4 of its shortest bond. That isn't what is measured: in an ionic crystal it leaves out part of the ion's spin, a tenth in one test. So no difference from a measured moment is worked out.", "A ground state's magnetic order is among collinear orders.", "A ground state's net spin moment is of the spins alone.", "A ground state's spin moment of W is of the spin within an atomic sphere.", "A hybrid's magnetic order is among a few collinear orders from r²SCAN's search.", "The ground states with a U are in r²SCAN+U (U = 3 eV on W) and PBE+U (U = 6.2 eV on W).", "Each ground state has the lowest of a few collinear magnetic orders, which needn't be the real crystal's.", "A method without structure_from relaxed the crystal itself. Its time sums all of its runs on this crystal, with any search of magnetic orders. A method with structure_from starts from that ground state, whose runs its time leaves out, and so does one with relaxed_again_from, which then relaxes the crystal by its own method. Runs on elements and free atoms, which many crystals share, are mostly left out too. Machines differ, so like runs' times can differ severalfold. K-points are counted before symmetry."], "calculated": {"the local density approximation": [{"method": "LDA", "program": "our DFT code", "values": {"magnetic order": "none", "net spin moment": 0.0, "spin moment of W": 0.0}, "vCPU_hours": 0.17, "longest_run": "Our DFT code, LDA single point (12 atoms, 672 k-points): 12 s on 4 vCPUs (AMD EPYC)"}], "GGAs": [{"method": "AM05", "program": "VASP 6.6.1", "values": {"magnetic order": "none", "net spin moment": 0.0, "spin moment of W": 0.0}}, {"method": "BLYP", "program": "our DFT code", "values": {"magnetic order": "none", "net spin moment": 0.0, "spin moment of W": 0.0}, "vCPU_hours": 0.28, "longest_run": "Our DFT code, BLYP single point (12 atoms, 600 k-points): 28 s on 4 vCPUs (Intel Xeon)"}, {"method": "PBE", "program": "VASP 6.6.1", "values": {"magnetic order": "none", "net spin moment": 0.0, "spin moment of W": 0.0}}, {"method": "PBE", "program": "our DFT code", "values": {"magnetic order": "none", "net spin moment": 0.0, "spin moment of W": 0.0}, "vCPU_hours": 0.28, "longest_run": "Our DFT code, PBE relaxation (12 atoms, 288 k-points, 7 steps): 15 s on 16 vCPUs (Intel Xeon)"}, {"method": "PBEsol", "program": "our DFT code", "values": {"magnetic order": "none", "net spin moment": 0.0, "spin moment of W": 0.0}, "vCPU_hours": 0.22, "longest_run": "Our DFT code, PBEsol relaxation (12 atoms, 288 k-points, 7 steps): 12 s on 16 vCPUs (Intel Xeon)"}, {"method": "PBEsol", "program": "VASP 6.6.1", "values": {"magnetic order": "none", "net spin moment": 0.0, "spin moment of W": 0.0}}, {"method": "revPBE", "program": "our DFT code", "values": {"magnetic order": "none", "net spin moment": 0.0, "spin moment of W": 0.0}, "vCPU_hours": 0.28, "longest_run": "Our DFT code, revPBE single point with band energies (12 atoms, 320 k-points, bands at 462 k-points): 17 s on 16 vCPUs (Intel Xeon)"}, {"method": "RPBE", "program": "our DFT code", "values": {"magnetic order": "none", "net spin moment": 0.0, "spin moment of W": 0.0}, "vCPU_hours": 0.29, "longest_run": "Our DFT code, RPBE single point (12 atoms, 120 k-points, spin-polarised, light settings): 18 s on 4 vCPUs (Intel Xeon)"}], "GGAs with dispersion forces": [{"method": "BEEF-vdW", "program": "VASP 6.6.1", "values": {"magnetic order": "none", "net spin moment": 0.0, "spin moment of W": 0.0}}, {"method": "optB86b-vdW", "program": "VASP 6.6.1", "values": {"magnetic order": "none", "net spin moment": 0.0, "spin moment of W": 0.0}}, {"method": "optB88-vdW", "program": "VASP 6.6.1", "values": {"magnetic order": "none", "net spin moment": 0.0, "spin moment of W": 0.0}}, {"method": "PBE+D3", "program": "our DFT code", "values": {"magnetic order": "none", "net spin moment": 0.0, "spin moment of W": 0.0}, "vCPU_hours": 0.29, "longest_run": "Our DFT code, PBE+D3 relaxation (12 atoms, 288 k-points, 8 steps): 14 s on 16 vCPUs (Intel Xeon)"}, {"method": "rev-vdW-DF2", "program": "VASP 6.6.1", "values": {"magnetic order": "none", "net spin moment": 0.0, "spin moment of W": 0.0}}, {"method": "revPBE+D3", "program": "our DFT code", "values": {"magnetic order": "none", "net spin moment": 0.0, "spin moment of W": 0.0}, "vCPU_hours": 0.23, "longest_run": "Our DFT code, revPBE+D3 single point (24 atoms, 72 k-points, spin-polarised, light settings): 12 s on 4 vCPUs (AMD EPYC)"}, {"method": "rVV10", "program": "VASP 6.6.1", "values": {"magnetic order": "none", "net spin moment": 0.0, "spin moment of W": 0.0}}, {"method": "vdW-DF-cx", "program": "VASP 6.6.1", "values": {"magnetic order": "none", "net spin moment": 0.0, "spin moment of W": 0.0}}, {"method": "vdW-DF2", "program": "VASP 6.6.1", "values": {"magnetic order": "none", "net spin moment": 0.0, "spin moment of W": 0.0}}, {"method": "vdW-DF3-opt2", "program": "VASP 6.6.1", "values": {"magnetic order": "none", "net spin moment": 0.0, "spin moment of W": 0.0}}], "meta-GGAs": [{"method": "LAK", "program": "VASP 6.6.1", "qualified_as": {"magnetic order": "undecided", "net spin moment": "in its own antiferromagnetic order"}, "notes": ["The ground state's runs didn't search the filling of the open d or f shell, so a state of lower energy, perhaps with a gap, may have been missed."], "values": {"magnetic order": "antiferromagnetic", "net spin moment": 0.0, "spin moment of W": 0.23}}, {"method": "MS2", "program": "VASP 6.6.1", "values": {"magnetic order": "none", "net spin moment": 0.0, "spin moment of W": 0.0}}, {"method": "revTPSS", "program": "VASP 6.6.1", "values": {"magnetic order": "none", "net spin moment": 0.0, "spin moment of W": 0.0}}, {"method": "r²SCAN", "program": "our DFT code", "values": {"magnetic order": "none", "net spin moment": 0.0, "spin moment of W": 0.0}, "vCPU_hours": 0.37, "longest_run": "Our DFT code, r²SCAN relaxation (12 atoms, 288 k-points, 7 steps): 15 s on 16 vCPUs (Intel Xeon)"}, {"method": "r²SCAN", "program": "VASP 6.6.1", "values": {"magnetic order": "none", "net spin moment": 0.0, "spin moment of W": 0.0}}, {"method": "r²SCAN", "program": "ABINIT 10.8.3", "values": {"magnetic order": "none", "net spin moment": 0.0, "spin moment of W": 0.0}}, {"method": "r²SCAN+D3", "program": "our DFT code", "values": {"magnetic order": "none", "net spin moment": 0.0, "spin moment of W": 0.0}, "vCPU_hours": 0.32, "longest_run": "Our DFT code, r²SCAN+D3 single point (24 atoms, 72 k-points, spin-polarised, light settings): 19 s on 16 vCPUs (Intel Xeon)"}, {"method": "r²SCAN+D4", "program": "our DFT code", "values": {"magnetic order": "none", "net spin moment": 0.0, "spin moment of W": 0.0}, "vCPU_hours": 0.36, "longest_run": "Our DFT code, r²SCAN+D4 single point (12 atoms, 120 k-points, spin-polarised, light settings): 21 s on 4 vCPUs (Intel Xeon)"}, {"method": "r²SCAN+rVV10", "program": "our DFT code", "values": {"magnetic order": "none", "net spin moment": 0.0, "spin moment of W": 0.0}, "vCPU_hours": 0.46, "longest_run": "Our DFT code, r²SCAN+rVV10 relaxation (12 atoms, 288 k-points, 7 steps): 16 s on 16 vCPUs (Intel Xeon)"}, {"method": "SCAN", "program": "VASP 6.6.1", "values": {"magnetic order": "none", "net spin moment": 0.0, "spin moment of W": 0.0}}], "functionals with a Hubbard U": [{"method": "PBE+U", "program": "our DFT code", "values": {"magnetic order": "ferromagnetic", "net spin moment": 2.0, "spin moment of W": 1.04}, "vCPU_hours": 1.9, "longest_run": "Our DFT code, PBE+U search for the lowest filling of the orbitals (12 atoms, 3×3×3 k-mesh, spin-polarised, light settings): 2.1 min on 4 vCPUs (Intel Xeon)", "notes_on_the_results": {"notes": ["Its relaxed structure has space group P4_2/mnm."]}}, {"method": "r²SCAN+U", "program": "our DFT code", "qualified_as": {"magnetic order": "undecided", "net spin moment": "in its own antiferromagnetic order"}, "values": {"magnetic order": "antiferromagnetic", "net spin moment": 0.0, "spin moment of W": 0.7}, "vCPU_hours": 3.1, "longest_run": "Our DFT code, r²SCAN+U search for the lowest filling of the orbitals (12 atoms, 3×3×3 k-mesh, spin-polarised, light settings): 62 s on 4 vCPUs (AMD EPYC)"}], "hybrid functionals": [{"method": "B3LYP", "program": "our DFT code", "values": {"magnetic order": "none", "net spin moment": 0.0, "spin moment of W": 0.0}, "vCPU_hours": 8.6, "longest_run": "Our DFT code, B3LYP single point (24 atoms, 48 k-points, spin-polarised): 8.0 min on 16 vCPUs (Intel Xeon)"}, {"method": "HSE06", "program": "our DFT code", "values": {"magnetic order": "none", "net spin moment": 0.0, "spin moment of W": 0.0}, "vCPU_hours": 14, "longest_run": "Our DFT code, HSE06 single point (24 atoms, 48 k-points, spin-polarised): 11 min on 16 vCPUs (Intel Xeon)"}, {"method": "HSE06+D3", "program": "our DFT code", "values": {"magnetic order": "none", "net spin moment": 0.0, "spin moment of W": 0.0}, "vCPU_hours": 11, "longest_run": "Our DFT code, HSE06+D3 single point (24 atoms, 48 k-points, spin-polarised): 7.6 min on 16 vCPUs (Intel Xeon)"}, {"method": "HSEsol", "program": "our DFT code", "values": {"magnetic order": "none", "net spin moment": 0.0, "spin moment of W": 0.0}, "vCPU_hours": 8.6, "longest_run": "Our DFT code, HSEsol single point (24 atoms, 48 k-points, spin-polarised): 4.7 min on 16 vCPUs (AMD EPYC)"}, {"method": "PBE0", "program": "our DFT code", "values": {"magnetic order": "none", "net spin moment": 0.0, "spin moment of W": 0.0}, "vCPU_hours": 9.5, "longest_run": "Our DFT code, PBE0 single point (24 atoms, 48 k-points, spin-polarised): 6.2 min on 16 vCPUs (AMD EPYC)"}, {"method": "r²SCAN0", "program": "our DFT code", "qualified_as": {"magnetic order": "its energy against the other sort of order wasn't established", "net spin moment": "in its own antiferromagnetic order"}, "values": {"magnetic order": "antiferromagnetic", "net spin moment": 0.0, "spin moment of W": 0.29}, "vCPU_hours": 16, "longest_run": "Our DFT code, r²SCAN0 relaxation (24 atoms, 48 k-points, spin-polarised, 7 steps): 28 min on 16 vCPUs (Intel Xeon)"}, {"method": "r²SCANh", "program": "our DFT code", "values": {"magnetic order": "none", "net spin moment": 0.0, "spin moment of W": 0.0}, "vCPU_hours": 14, "longest_run": "Our DFT code, r²SCANh single point (24 atoms, 48 k-points, spin-polarised): 13 min on 16 vCPUs (Intel Xeon)"}]}, "without_a_value": [{"methods": ["r²SCAN-L in VASP"], "why": "Our set-up doesn't run it."}, {"methods": ["OFR2 in VASP"], "why": "Our set-up doesn't run it."}], "notes_on_the_results": {"notes": ["The starting structure is a guess that was made from an entry of the Crystallography Open Database, and that a learned potential may have relaxed, with 12 atoms in the primitive cell."]}}